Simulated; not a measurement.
{"formula": "CsCu2Sc3Se6", "space_group": "C2/m", "property": "effective masses", "method": {"name": "r²SCAN without spin–orbit coupling or phonons, as the bare bands' conductivity masses, averaged over each edge's carriers at 300 K", "program": "The DFT code and BoltzTraP2 26.3.1"}, "notes": ["A carrier's mass is the harmonic mean over directions.", "The distance to the next band is the least at one k-point, among the states within 0.1 eV of the edge.", "Coordinates of k are in the reciprocal axes of the conventional cell.", "The remaining notes are on the crystal's structure and ground state.", "r²SCAN puts Cu's and Ag's filled d levels too high, so such a compound's gap is typically 0.6 to 1.1 eV too narrow, and can close."], "caution": "Some of these results are doubtful; see the notes after them.", "structure": {"cell": {"a": 16.641, "b": 3.901, "c": 9.803, "beta": 113.16}, "sites": [["Cs", "2a", 0, 0, 0], ["Cu", "4i", 0.2848, 0, 0.0858], ["Sc", "2c", 0, 0, 0.5], ["Sc", "4i", 0.2857, 0, 0.3649], ["Se", "4i", 0.1433, 0, 0.433], ["Se", "4i", 0.2929, 0, 0.8469], ["Se", "4i", 0.4279, 0, 0.2965]], "relaxed_in": "r²SCAN", "starting_structure": "a calculated one, made by putting other elements into a structure from the Materials Project or the Crystallography Open Database and relaxing it with the learned potential PET-OMat"}, "values": {"electron_mass_mₑ": 0.83, "electron_masses_by_direction_mₑ": {"at 5° from a": 0.46, "along b": 0.88, "at 5° from the normal to the ab plane": 3.4}, "electron_density_of_states_mass_mₑ": 1.9, "effective_density_of_conduction_states_at_300_K_per_cm3": 6.5e+19, "conduction_bottom_at": "zone-boundary point k = (0.5, 0.5, 0)", "distance_to_the_next_conduction_band_eV": 0.44, "hole_mass_mₑ": 0.5, "hole_masses_by_direction_mₑ": {"along b": 0.24, "at 18° from c": 0.8, "at 18° from the normal to the bc plane": 2.0}, "hole_density_of_states_mass_mₑ": 0.66, "effective_density_of_valence_states_at_300_K_per_cm3": 1.3e+19, "valence_top_at": "Γ", "distance_to_the_next_valence_band_eV": 0.19}, "ground_state": {"method": "r²SCAN", "program": "dft", "energy_above_hull_meV_per_atom": 0, "magnetic_order": "none"}, "notes_on_the_results": {"notes": ["The gap of these bands, 0.85 eV, is well under HSE06's with spin–orbit coupling, 1.44, so a light band's mass is probably too light."], "on_the_method": {"known_error": "These bands' gap is far from HSE06's, which our tests don't cover, and a light band's mass can then be off by a factor of two or more."}}, "run_times": {"this_property": ["r²SCAN single point with band energies, 6 runs (12 atoms, 90 k-points): from 11 s (bands at 60 k-points) to 38 s (bands at 320 k-points) on 16 vCPUs, summing to 2.5 min.", "BoltzTraP2, band interpolation and Boltzmann transport (12 atoms, 5 bands, 675 irreducible k-points): 32 s on 4 vCPUs (AMD EPYC).", "Together these used 42 vCPU-minutes."]}}